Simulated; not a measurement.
{"formula": "C12H10O2", "space_group": "P2_1/c", "property": "refractive index and optical absorption", "method": {"name": "r²SCAN+rVV10 by independent particles, moved to HSE06's gap, without excitons, local fields, phonons or spin–orbit coupling", "program": "dft", "known_error": "In our tests on three crystals of molecules or rare-gas atoms the refractive index was 6 to 9% too high, partly because their relaxed cells are denser than the measured ones."}, "notes": ["Local fields, which are strong in a molecule or a molecular ion, would lower the index most along its bonds, and can halve the birefringence, though they hardly changed a carbonate's.", "The onsets rest on HSE06's gap, which is too narrow in such crystals, and leave out excitons, which lower a real edge and so take back much of that error, or reverse it. In our two tests, that gap lay 0.3 and 0.4 eV above the measured edge of absorption.", "The remaining notes are on the crystal's structure and ground state.", "In a crystal of molecules, the gap in r²SCAN+rVV10 was typically 35 to 45% narrower than by G₀W₀ in our tests."], "caution": "Some of these results are doubtful; see the notes after them.", "structure": {"cell": {"a": 9.013, "b": 5.828, "c": 9.207, "beta": 106.09}, "sites": [["C", "4e", 0.0209, 0.1882, 0.4136], ["C", "4e", 0.1286, 0.6191, 0.0881], ["C", "4e", 0.1491, 0.0714, 0.5009], ["C", "4e", 0.2596, 0.7367, 0.1774], ["C", "4e", 0.3204, 0.186, 0.9183], ["C", "4e", 0.3736, 0.6674, 0.7534], ["H", "4e", 0.0333, 0.1655, 0.8456], ["H", "4e", 0.2691, 0.2257, 0.7989], ["H", "4e", 0.2731, 0.0263, 0.9484], ["H", "4e", 0.4449, 0.1704, 0.9401], ["H", "4e", 0.4756, 0.584, 0.8194], ["O", "4e", 0.2967, 0.1292, 0.5109]], "relaxed_in": "r²SCAN+rVV10", "starting_structure": "a measured one from the Crystallography Open Database"}, "values": {"refractive_index_at_long_wavelengths": 1.85, "electronic_permittivity": 3.43, "refractive_index_at_589_nm": 1.96, "refractive_index_at_589_nm_by_polarisation": {"at 18° from c": 1.67, "along b": 1.88, "at 34° from a": 2.27}, "birefringence_at_long_wavelengths": 0.488, "birefringence_at_589_nm": 0.601, "abbe_number": 8.9, "onset_of_direct_absorption_at_1_per_μm_eV": 3.27, "onset_above_band_gap_eV": 0.0, "onset_of_direct_absorption_at_10_per_μm_eV": 3.37, "direct_absorption_at_589_nm_per_μm": 0, "efficiency_of_an_ideal_solar_cell_0.5_μm_thick_by_direct_absorption_percent": 2.3}, "ground_state": {"method": "r²SCAN+rVV10", "program": "dft", "energy_above_hull_meV_per_atom": 387, "magnetic_order": "none"}, "notes_on_the_results": {"notes": ["Every transition is moved up by 0.73 eV, which makes the least direct gap 3.27 eV, as in HSE06. That is also its band gap.", "The transition across r²SCAN+rVV10's least direct gap, at Γ, is weak: its Kane energy 2|p|²/m is 0.80 eV, as a mean over polarisations. The first transition at that point whose mean Kane energy is 1 eV or more lies 0.28 eV higher. But absorption is strong just above that gap, so the transition across the least direct gap doesn't describe the edge.", "Some polarisation reaches 1 per μm at 3.27 eV, but from 3.95 to 4.34 eV none does, and only at 5.09 eV do they all. The first polarisation lies at 45° from c and the last perpendicular to the ab plane, 28° apart. In between, the strongest absorption falls back to 0.00 per μm, at 3.99 eV.", "Up to 10 eV, the mean ε₂, smoothed by 0.1 eV, has 6 peaks, of which the lowest in energy and the most prominent are 6.7 at 3.6 eV, 6.7 at 4.6 eV, 2.7 at 6.1 eV and 4.1 at 7.9 eV.", "A weaker band lies below the main absorption, and the onset at 1 per μm may be either's.", "The remaining notes are on the crystal's structure and ground state.", "Its volume ends 6% smaller than in the measured structure from which it began. The calculation leaves out thermal and zero-point expansion."]}, "run_times": {"this_property": ["HSE06 single point with band energies (48 atoms, 24 k-points, bands at 5 k-points): 57 s on 16 vCPUs (Intel Xeon).", "r²SCAN+rVV10 single point with independent-particle optics (48 atoms, 36 k-points, 18-point k-mesh for the optics, 184 bands, k·p interpolation between the k-points): 51 s on 16 vCPUs (Intel Xeon).", "r²SCAN+rVV10 single point with independent-particle optics (48 atoms, 36 k-points, 1 k-point for the optics, 67 empty bands): 23 s on 16 vCPUs (Intel Xeon).", "Together these used 35 vCPU-minutes."]}}